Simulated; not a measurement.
{"formula": "LaYMg6", "space_group": "P-6m2", "property": "plasma frequency and Fermi velocity", "method": {"name": "r²SCAN", "program": "The DFT code and BoltzTraP2 26.3.1", "known_error": "In our tests on 28 metals, its plasma frequencies missed the measured ones by 13% in the median and were mostly too high, most of all in the magnets Fe and FeSn, at 1.7 and 2.6 times the measured."}, "notes": ["BoltzTraP2 interpolated the bands from 434 irreducible k-points. The sums over the Fermi surface are at 300 K, without spin–orbit coupling. The plasma frequency is Drude's, unscreened. All electrons are taken to have one mean free path λ, which isn't calculated. Correlations that make electrons heavier are left out."], "caution": "The crystal's structure or ground state is in some doubt; see the notes after the results.", "values": {"plasma_frequency_eV": 2.5, "rms_fermi_velocity_1e5_m_per_s": 2.63, "resistivity_times_mean_free_path_1e-16_ohm_m2": 22.9, "lowest_plasma_frequency_eV": 2.46, "highest_plasma_frequency_eV": 2.52, "resistivity_times_mean_free_path_along_best_axis_1e-16_ohm_m2": 22.6, "resistivity_times_mean_free_path_along_worst_axis_1e-16_ohm_m2": 23.4}, "structure": {"cell": {"a": 6.81, "c": 5.227}, "sites": [["La", "1a", 0, 0, 0], ["Y", "1d", "1/3", "2/3", 0.5], ["Mg", "3j", 0.5042, 0.4958, 0], ["Mg", "3k", 0.8253, 0.1747, 0.5]], "relaxed_in": "r²SCAN", "starting_structure": "a calculated one from the Materials Project"}, "ground_state": {"method": "r²SCAN", "program": "dft", "energy_above_hull_meV_per_atom": 40, "magnetic_order": "none"}, "notes_on_the_results": {"notes": ["The plasma frequency is 2.52 eV in the ab plane and 2.46 along c, with a root mean square of 2.50. On their own k-mesh, these sums have 0.91 states per eV and atom at the Fermi level.", "The resistivity times λ is 22.6 × 10⁻¹⁶ Ω m² in the ab plane and 23.4 along c, with a harmonic mean of 22.9.", "The remaining notes are on the crystal's structure and ground state.", "The crystal's relaxation began in space group Amm2 with 8 atoms in the primitive cell, and ended within 0.03 Å of the higher symmetry of space group P-6m2.", "Another structure of this formula, one from the Materials Project in space group R-3m, lies 36 meV per atom below the crystal."]}, "run_times": {"this_property": ["r²SCAN single point with band energies (8 atoms, 252 k-points, bands at 72 k-points): 30 s on 4 vCPUs (Intel Xeon).", "r²SCAN single point with band energies, 4 runs (8 atoms, 252 k-points): from 9 s (bands at 320 k-points) to 25 s (bands at 434 k-points) on 16 vCPUs, summing to 61 s.", "BoltzTraP2, band interpolation and Boltzmann transport, 3 runs (8 atoms, 6 bands): from 4 s (72 irreducible k-points) to 4 s (434 irreducible k-points) on 4 vCPUs (Intel Xeon), summing to 12 s.", "Together these used 19 vCPU-minutes."]}}